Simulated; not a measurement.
{"conductor": "CoSi2 (fluorite)", "space_group": "Fm-3m (225)", "shape": "a free-standing (110) film", "atoms_in_the_bare_cut's_repeat": "Co2Si4", "nominal_thickness_nm_at_r²SCAN's_lattice": 0.38, "series": ["The (110) films of CoSi2 (fluorite)"], "about": "The ballistic conductance counts the channels that are open along the current, with the atoms at rest. It's the most that this perfect periodic structure could pass, with ideal contacts, and isn't a resistivity: a real line conducts far less once it's longer than a mean free path, and roughness can scatter its surface's states most.", "method": "Plane-wave PAW DFT in VASP, in r²SCAN, PBEsol and RPBE, at 450 eV, with the datasets Si and Co, about 15 Å of vacuum and no dipole correction. The structure is r²SCAN's, and in PBEsol and RPBE it's scaled evenly to that method's own bulk volume, without being relaxed again. The self-consistent run, which gives the work function, has a Gaussian smearing of 0.06 eV, and k-points that span 60 Å or more. In its fixed potential we took the bands and their slopes at 285 k-points in r²SCAN, on a mesh that is 2 times as fine near the Fermi level. Our own script then continued each level linearly across its cell of that mesh, found the chemical potential at 300 K, and averaged the number of open channels over the electrons' energies. The bulk's values are calculated likewise, along the same direction. The nominal thickness is that of a layer that holds the conductor's atoms at the bulk's mean volume for an atom. The excess energy is at 0 K, over as much of the bulk crystal as its atoms make. 1 fΩ m² is 10⁻¹⁵ Ω m², and one quantum is 77.5 µS.", "structure_found_by": "It's a flat cut through the crystal. It keeps r²SCAN's bulk lattice along its plane, in the shortest repeat. PBEsol relaxed all its atoms, both as cut and from a shaken start with no symmetry. The shaken one ended no lower, to within 4 meV, so r²SCAN then relaxed the other. Longer repeats and other packings weren't searched, so it needn't be the lowest form, and a real film might reconstruct or break up. r²SCAN's relaxation has 0.1 eV of smearing, and k-points that span 40 Å or more. With those it also tried a start with parallel moments and one with mixed signs. No moment of 0.1 μB stayed that lowers the cell by 3 meV, so the final runs start with no spin.", "tests": "Our sums gave free electrons' exact conductance within 1% in one, two and three dimensions, but they can miscount at a node or a small gap, usually upwards, unless the mesh there is very fine. Several metals' bulk conductances are within about 1% of those that a second code, our DFT code, gave by another method, and CoSi's and CuAl2's within 3%. A finer mesh moved most tested bulks' by at most about 1%. In seven films, of Cu, Ru, Mo, NiAl, MoP, CoSi and NbAs, a cutoff of 600 eV, 5 Å more vacuum, denser k-points or a finer mesh for the bands moved r²SCAN's conductance by at most 1.1%, its excess energy by 0.4% and its work function by 0.03 eV (0.7%). ", "lab_check": "The conductance hasn't been checked against measurements. The work functions missed our check, on 24 clean faces of ten elements, in films of 1.5 nm or more, against Derry, Kern and Worth's recommended values (as arXiv:1902.07811 quotes them). On average r²SCAN's were 0.28 eV (5.9%) off, PBEsol's 0.20 eV (4.2%) and RPBE's 0.41 eV (8.7%), mostly too low, where our mark was 5%. Their changes between faces were 38 to 43% off, against a mark of 35%, though about 89% had the right sign.", "results": {"r²SCAN": {"ballistic_conductance_along": {"[1-10]": {"in_quanta_of_2e2_over_h_per_nm_of_width": 4.05, "per_area_of_the_cross_section_per_fOhm_m2": 0.835, "the_bulk's_per_fOhm_m2": 0.799, "over_the_bulk's": 1.04, "quanta_with_the_chemical_potential_shifted_by_eV": {"-0.2": 4.91, "-0.1": 4.45, "+0.1": 3.67, "+0.2": 3.28}, "conductivity_over_the_bulk's_if_all_states_had_one_lifetime": 0.688}, "[001]": {"in_quanta_of_2e2_over_h_per_nm_of_width": 3.02, "per_area_of_the_cross_section_per_fOhm_m2": 0.623, "the_bulk's_per_fOhm_m2": 0.793, "over_the_bulk's": 0.786, "quanta_with_the_chemical_potential_shifted_by_eV": {"-0.2": 3.58, "-0.1": 3.37, "+0.1": 2.72, "+0.2": 2.55}, "conductivity_over_the_bulk's_if_all_states_had_one_lifetime": 0.402}}, "density_of_states_at_the_chemical_potential_per_eV_and_atom_of_the_conductor": 0.548, "the_bulk's_density_of_states": 0.32, "work_function_eV": 4.88, "excess_energy_eV_per_atom": 0.748, "excess_energy_per_nominal_surface_J_m2": 1.8}, "PBEsol": {"lengths_scaled_by": 0.9999, "ballistic_conductance_along": {"[1-10]": {"in_quanta_of_2e2_over_h_per_nm_of_width": 3.99, "per_area_of_the_cross_section_per_fOhm_m2": 0.823, "the_bulk's_per_fOhm_m2": 0.804, "over_the_bulk's": 1.02, "quanta_with_the_chemical_potential_shifted_by_eV": {"-0.2": 4.91, "-0.1": 4.41, "+0.1": 3.59, "+0.2": 3.26}, "conductivity_over_the_bulk's_if_all_states_had_one_lifetime": 0.665}, "[001]": {"in_quanta_of_2e2_over_h_per_nm_of_width": 2.99, "per_area_of_the_cross_section_per_fOhm_m2": 0.616, "the_bulk's_per_fOhm_m2": 0.806, "over_the_bulk's": 0.765, "quanta_with_the_chemical_potential_shifted_by_eV": {"-0.2": 3.41, "-0.1": 3.32, "+0.1": 2.68, "+0.2": 2.61}, "conductivity_over_the_bulk's_if_all_states_had_one_lifetime": 0.375}}, "density_of_states_at_the_chemical_potential_per_eV_and_atom_of_the_conductor": 0.57, "the_bulk's_density_of_states": 0.337, "work_function_eV": 4.87, "excess_energy_eV_per_atom": 0.777, "excess_energy_per_nominal_surface_J_m2": 1.87}, "RPBE": {"lengths_scaled_by": 1.0134, "ballistic_conductance_along": {"[1-10]": {"in_quanta_of_2e2_over_h_per_nm_of_width": 3.98, "per_area_of_the_cross_section_per_fOhm_m2": 0.81, "the_bulk's_per_fOhm_m2": 0.783, "over_the_bulk's": 1.03, "quanta_with_the_chemical_potential_shifted_by_eV": {"-0.2": 4.9, "-0.1": 4.42, "+0.1": 3.57, "+0.2": 3.19}, "conductivity_over_the_bulk's_if_all_states_had_one_lifetime": 0.669}, "[001]": {"in_quanta_of_2e2_over_h_per_nm_of_width": 2.97, "per_area_of_the_cross_section_per_fOhm_m2": 0.605, "the_bulk's_per_fOhm_m2": 0.787, "over_the_bulk's": 0.768, "quanta_with_the_chemical_potential_shifted_by_eV": {"-0.2": 3.3, "-0.1": 3.31, "+0.1": 2.66, "+0.2": 2.57}, "conductivity_over_the_bulk's_if_all_states_had_one_lifetime": 0.381}}, "density_of_states_at_the_chemical_potential_per_eV_and_atom_of_the_conductor": 0.603, "the_bulk's_density_of_states": 0.354, "work_function_eV": 4.67, "excess_energy_eV_per_atom": 0.602, "excess_energy_per_nominal_surface_J_m2": 1.41}}, "agreement_on_the_conductance_per_area": {"[1-10]": {"range_across_methods_as_percent_of_their_mean": 3, "it_is": "within 3% of the bulk's in at least one method"}, "[001]": {"range_across_methods_as_percent_of_their_mean": 3, "it_is": "below the bulk's in every method"}}, "inside_the_film": {"about": "In r²SCAN. The shares of the conductance along [1-10] weigh each state by its projections on the atoms' spheres, which favour d orbitals.", "layers": 2, "spacings_of_the_top_layers_in_the_bulk_and_here_A": [[1.878, 1.811]], "percent_of_the_conductance_by_layer_from_the_top": [["CoSi2", 50.0], ["CoSi2", 50.0]]}, "structure_in_r²SCAN": {"repeat_A": [[3.757, 0.0, 0.0], [0.0, 5.3132, 0.0]], "currents'_directions": {"[1-10]": [1.0, 0.0, 0.0], "[001]": [0.0, 1.0, 0.0]}, "atoms_A": [["Si", 0.0, 4.034, 7.602], ["Si", 0.0, 1.279, 7.602], ["Co", 1.878, 2.657, 7.429], ["Si", 1.878, 1.377, 9.298], ["Si", 1.878, 3.936, 9.298], ["Co", 0.0, 0.0, 9.471]]}, "run_times": ["r²SCAN relaxation of a bulk crystal, in VASP, 2 runs (3 atoms): 20 to 49 s each on 16 vCPUs (AMD EPYC).", "r²SCAN bands of a bulk crystal, in VASP (3 atoms): 301 s on 32 vCPUs (AMD EPYC).", "PBEsol relaxation of a bulk crystal, in VASP, 2 runs (3 atoms): 12 to 26 s each on 16 vCPUs (AMD EPYC).", "PBEsol bands of a bulk crystal, in VASP (3 atoms): 138 s on 32 vCPUs (AMD EPYC).", "RPBE relaxation of a bulk crystal, in VASP, 2 runs (3 atoms): 9 to 20 s each on 16 vCPUs (AMD EPYC).", "RPBE bands of a bulk crystal, in VASP (3 atoms): 169 s on 32 vCPUs (AMD EPYC).", "PBEsol relaxation of a film, in VASP, 2 runs (6 atoms): 55 to 110 s each on 16 vCPUs (AMD EPYC).", "r²SCAN relaxation of a film, in VASP (6 atoms): 178 s on 16 vCPUs (AMD EPYC).", "r²SCAN single point of a film, in VASP, 2 runs (6 atoms): 243 to 327 s each on 16 vCPUs (AMD EPYC).", "r²SCAN bands of a film, in VASP (6 atoms): 678 s on 16 vCPUs (AMD EPYC).", "r²SCAN single point of a bulk crystal, in VASP (3 atoms): 218 s on 16 vCPUs (AMD EPYC).", "PBEsol bands of a film, in VASP (6 atoms): 349 s on 16 vCPUs (AMD EPYC).", "PBEsol single point of a bulk crystal, in VASP (3 atoms): 67 s on 16 vCPUs (AMD EPYC).", "RPBE bands of a film, in VASP (6 atoms): 516 s on 16 vCPUs (AMD EPYC).", "RPBE single point of a bulk crystal, in VASP (3 atoms): 69 s on 16 vCPUs (AMD EPYC)."]}